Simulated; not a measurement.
{"material": "Si₀.₁₅₆₂₅Ge₀.₈₁₂₅Sn₀.₀₃₁₂₅/Ge on Ge(001)", "family": "junctions of silicon, germanium and tin", "design": {"substrate": "Ge", "face": "001", "first": "Si0.15625Ge0.8125Sn0.03125", "second": "Ge"}, "junction": "Si₀.₁₅₆₂₅Ge₀.₈₁₂₅Sn₀.₀₃₁₂₅/Ge on Ge(001)", "substrate": "Ge", "face": "001", "method": "VASP. Each layer is strained to the substrate's lattice and relaxed in r²SCAN+rVV10. Its band edges are HSE06's, plus the shift that spin–orbit coupling gives the valence edge in r²SCAN. A superlattice of the two, relaxed in r²SCAN, lines them up. An alloy's conduction edge is the centre of its lowest unfolded valley. Its valence edge comes from the centre of its cell's three top levels, split again by the standard three-band formula, with its parents' calculated splitting under this strain and the cell's own strength of spin–orbit coupling.", "check_against_measurements": {"summary": "Against 19 measured junctions on (001), the barrier for holes missed by 0.10 eV on average, which passed narrowly. Most were measured by only one laboratory each, 17 have pure silicon as one side, and only three differ in tin, by up to 10%. The four barriers for electrons all join silicon to alloys with at most 35% germanium, so those in germanium-rich or tin alloys are unchecked, as are junctions of germanium with its tin alloys, the (110) face and the gaps.", "properties": {"barrier for holes": {"bar": "met", "least_change_taken_as_resolved": "0.2 eV"}, "barrier for electrons": {"bar": "missed, with only four measured junctions against the six needed, though those were 0.05 eV off on average", "least_change_taken_as_resolved": "0.2 eV"}}}, "limits": "The atoms are at rest and the interfaces abrupt. Each layer is taken as coherent and uniform, whether or not it could be grown so. This method's gaps are mostly too small, by up to about 0.3 eV in cubic III–V compounds, 0.5 in cubic II–VI ones and 0.9 in ZnO, so it can close a narrow gap that is really open. Against the centre of the top levels in cells of 256 atoms, in r²SCAN without spin–orbit coupling, an alloy's valence edge was mostly within 0.04 eV, but up to 0.12 too low in alloys of very unlike anions, whose highest, partly localised level lay up to 0.18 above it. The small cell also mixes the valleys, so the conduction edge can lie 0.3 eV above the cell's lowest level, and is then uncertain by about 0.1.", "definition": "A barrier is the step in energy that a carrier meets in passing from the first layer into the second, as the mean of the superlattice's two interfaces. For electrons it is the second layer's conduction edge less the first's, and for holes the first layer's valence edge less the second's.", "barriers_eV": {"HSE06": {"electrons": -0.014, "holes": -0.07}, "HSE06 with spin–orbit coupling": {"electrons": -0.014, "holes": -0.08}}, "alignment_as_calculated": "of type I, with both carriers in the second layer, though its smaller barrier is near enough to zero for the method's error to change the type", "first_layer": {"material": "Si0.15625Ge0.8125Sn0.03125", "cell": "one special quasirandom structure of 32 atoms", "unstrained_a_by_Vegards_law_A": 5.644, "mean_strain_in_plane_percent": 0.11, "strain_along_growth_axis_percent": -0.12, "mean_tensile_stress_in_plane_GPa": 0.2, "mean_bond_lengths_A": {"Ge–Ge": 2.45, "Ge–Sn": 2.571, "Si–Ge": 2.41, "Si–Si": 2.382, "Si–Sn": 2.534}, "band_gap_eV": {"HSE06": 0.896, "HSE06 with spin–orbit coupling": 0.811}, "HSE06_valleys_above_conduction_edge_eV": {"L": [0.0, 0.02, 0.01, 0.02], "Δ": [0.12, 0.12, 0.07], "X": [0.2, 0.23, 0.19], "Γ": [0.27]}, "splitting_of_top_two_valence_bands_from_its_parents_under_this_strain_eV": 0.009, "small_cells_own_highest_level_above_the_valence_edge_eV": 0.001, "structure_before_relaxing": {"cell_A": [[7.99, 0.0, 0.0], [0.0, 7.99, 0.0], [0.0, 0.0, 11.277]], "symbols": ["Ge", "Si", "Ge", "Si", "Ge", "Si", "Ge", "Ge", "Ge", "Ge", "Sn", "Ge", "Si", "Ge", "Ge", "Ge", "Ge", "Ge", "Ge", "Ge", "Ge", "Si", "Ge", "Ge", "Ge", "Ge", "Ge", "Ge", "Ge", "Ge", "Ge", "Ge"], "positions_A": [[0.0, 0.0, 0.705], [1.998, 0.0, 2.114], [1.998, 1.998, 3.524], [0.0, 1.998, 4.934], [0.0, 0.0, 6.343], [1.998, 0.0, 7.753], [1.998, 1.998, 9.162], [0.0, 1.998, 10.572], [0.0, 3.995, 0.705], [1.998, 3.995, 2.114], [1.998, 5.993, 3.524], [0.0, 5.993, 4.934], [0.0, 3.995, 6.343], [1.998, 3.995, 7.753], [1.998, 5.993, 9.162], [0.0, 5.993, 10.572], [3.995, 0.0, 0.705], [5.993, 0.0, 2.114], [5.993, 1.998, 3.524], [3.995, 1.998, 4.934], [3.995, 0.0, 6.343], [5.993, 0.0, 7.753], [5.993, 1.998, 9.162], [3.995, 1.998, 10.572], [3.995, 3.995, 0.705], [5.993, 3.995, 2.114], [5.993, 5.993, 3.524], [3.995, 5.993, 4.934], [3.995, 3.995, 6.343], [5.993, 3.995, 7.753], [5.993, 5.993, 9.162], [3.995, 5.993, 10.572]]}, "structure_after_relaxing": {"cell_A": [[7.99, 0.0, 0.0], [0.0, 7.99, 0.0], [0.0, 0.0, 11.274]], "symbols": ["Ge", "Si", "Ge", "Si", "Ge", "Si", "Ge", "Ge", "Ge", "Ge", "Sn", "Ge", "Si", "Ge", "Ge", "Ge", "Ge", "Ge", "Ge", "Ge", "Ge", "Si", "Ge", "Ge", "Ge", "Ge", "Ge", "Ge", "Ge", "Ge", "Ge", "Ge"], "positions_A": [[0.012, 0.019, 0.704], [1.989, 0.096, 2.051], [1.964, 1.973, 3.531], [0.001, 2.011, 4.96], [-0.014, 0.04, 6.387], [1.993, 0.004, 7.747], [1.993, 1.973, 9.13], [-0.014, 1.985, 10.538], [-0.016, 3.979, 0.668], [1.994, 3.904, 2.043], [1.993, 6.016, 3.512], [-0.078, 5.974, 5.039], [-0.012, 3.954, 6.337], [1.967, 3.99, 7.722], [1.989, 6.016, 9.125], [0.005, 6.007, 10.563], [3.984, 0.024, 0.71], [6.002, 0.007, 2.131], [6.023, 1.998, 3.56], [3.991, 1.986, 4.936], [4.01, 0.017, 6.411], [5.998, 0.017, 7.766], [5.996, 1.967, 9.135], [4.008, 1.989, 10.532], [4.01, 3.975, 0.673], [5.997, 3.99, 2.122], [6.0, 5.994, 3.544], [4.075, 6.006, 5.016], [4.008, 3.979, 6.359], [6.025, 3.972, 7.746], [6.001, 6.019, 9.133], [3.99, 6.003, 10.556]]}}, "second_layer": {"material": "Ge", "cell": "four atoms", "unstrained_a_by_Vegards_law_A": 5.65, "mean_strain_in_plane_percent": 0.0, "strain_along_growth_axis_percent": 0.0, "mean_tensile_stress_in_plane_GPa": -0.0, "mean_bond_lengths_A": {"Ge–Ge": 2.447}, "band_gap_eV": {"HSE06": 0.812, "HSE06 with spin–orbit coupling": 0.716}, "HSE06_valleys_above_conduction_edge_eV": {"L": [-0.0, -0.0, 0.0, 0.0], "Γ": [0.09], "Δ": [0.24, 0.24, 0.24], "X": [0.44, 0.44, 0.44]}, "r2SCAN_splitting_of_top_two_valence_bands_eV": 0.0, "structure_before_relaxing": {"cell_A": [[3.995, 0.0, 0.0], [0.0, 3.995, 0.0], [0.0, 0.0, 5.65]], "symbols": ["Ge", "Ge", "Ge", "Ge"], "positions_A": [[0.0, 0.0, 0.706], [1.998, 0.0, 2.119], [1.998, 1.998, 3.531], [0.0, 1.998, 4.944]]}, "structure_after_relaxing": {"cell_A": [[3.995, 0.0, 0.0], [0.0, 3.995, 0.0], [0.0, 0.0, 5.65]], "symbols": ["Ge", "Ge", "Ge", "Ge"], "positions_A": [[0.0, 0.0, 0.706], [1.998, 0.0, 2.119], [1.998, 1.998, 3.531], [0.0, 1.998, 4.944]]}}, "superlattice_before_relaxing": {"cell_A": [[7.99, 0.0, 0.0], [0.0, 7.99, 0.0], [0.0, 0.0, 33.861]], "symbols": ["Ge", "Si", "Ge", "Si", "Ge", "Si", "Ge", "Ge", "Ge", "Ge", "Sn", "Ge", "Si", "Ge", "Ge", "Ge", "Ge", "Ge", "Ge", "Ge", "Ge", "Si", "Ge", "Ge", "Ge", "Ge", "Ge", "Ge", "Ge", "Ge", "Ge", "Ge", "Ge", "Si", "Ge", "Si", "Ge", "Ge", "Sn", "Ge", "Ge", "Ge", "Ge", "Ge", "Ge", "Ge", "Ge", "Ge", "Ge", "Ge", "Ge", "Ge", "Ge", "Ge", "Ge", "Ge", "Ge", "Ge", "Ge", "Ge", "Ge", "Ge", "Ge", "Ge", "Ge", "Ge", "Ge", "Ge", "Ge", "Ge", "Ge", "Ge", "Ge", "Ge", "Ge", "Ge", "Ge", "Ge", "Ge", "Ge", "Ge", "Ge", "Ge", "Ge", "Ge", "Ge", "Ge", "Ge", "Ge", "Ge", "Ge", "Ge", "Ge", "Ge", "Ge", "Ge"], "positions_A": [[0.012, 0.019, 0.704], [1.989, 0.096, 2.051], [1.964, 1.973, 3.531], [0.001, 2.011, 4.96], [7.976, 0.04, 6.387], [1.993, 0.004, 7.747], [1.993, 1.973, 9.13], [7.976, 1.985, 10.538], [7.975, 3.979, 0.668], [1.994, 3.904, 2.043], [1.993, 6.016, 3.512], [7.912, 5.974, 5.039], [7.979, 3.954, 6.337], [1.967, 3.99, 7.722], [1.989, 6.016, 9.125], [0.005, 6.007, 10.563], [3.984, 0.024, 0.71], [6.002, 0.007, 2.131], [6.023, 1.998, 3.56], [3.991, 1.986, 4.936], [4.01, 0.017, 6.411], [5.998, 0.017, 7.766], [5.996, 1.967, 9.135], [4.008, 1.989, 10.532], [4.01, 3.975, 0.673], [5.997, 3.99, 2.122], [6.0, 5.994, 3.544], [4.075, 6.006, 5.016], [4.008, 3.979, 6.359], [6.025, 3.972, 7.746], [6.001, 6.019, 9.133], [3.99, 6.003, 10.556], [0.012, 0.019, 11.978], [1.989, 0.096, 13.325], [1.964, 1.973, 14.805], [0.001, 2.011, 16.234], [7.975, 3.979, 11.942], [1.994, 3.904, 13.317], [1.993, 6.016, 14.787], [7.912, 5.974, 16.313], [3.984, 0.024, 11.984], [6.002, 0.007, 13.405], [6.023, 1.998, 14.834], [3.991, 1.986, 16.211], [4.01, 3.975, 11.947], [5.997, 3.99, 13.397], [6.0, 5.994, 14.818], [4.075, 6.006, 16.29], [7.99, 7.99, 17.617], [1.998, 7.99, 19.03], [1.998, 1.998, 20.442], [7.99, 1.998, 21.855], [7.99, 7.99, 23.267], [1.998, 7.99, 24.68], [1.998, 1.998, 26.092], [7.99, 1.998, 27.505], [7.99, 7.99, 28.917], [1.998, 7.99, 30.33], [1.998, 1.998, 31.742], [7.99, 1.998, 33.155], [7.99, 3.995, 17.617], [1.998, 3.995, 19.03], [1.998, 5.993, 20.442], [7.99, 5.993, 21.855], [7.99, 3.995, 23.267], [1.998, 3.995, 24.68], [1.998, 5.993, 26.092], [7.99, 5.993, 27.505], [7.99, 3.995, 28.917], [1.998, 3.995, 30.33], [1.998, 5.993, 31.742], [7.99, 5.993, 33.155], [3.995, 7.99, 17.617], [5.993, 7.99, 19.03], [5.993, 1.998, 20.442], [3.995, 1.998, 21.855], [3.995, 7.99, 23.267], [5.993, 7.99, 24.68], [5.993, 1.998, 26.092], [3.995, 1.998, 27.505], [3.995, 7.99, 28.917], [5.993, 7.99, 30.33], [5.993, 1.998, 31.742], [3.995, 1.998, 33.155], [3.995, 3.995, 17.617], [5.993, 3.995, 19.03], [5.993, 5.993, 20.442], [3.995, 5.993, 21.855], [3.995, 3.995, 23.267], [5.993, 3.995, 24.68], [5.993, 5.993, 26.092], [3.995, 5.993, 27.505], [3.995, 3.995, 28.917], [5.993, 3.995, 30.33], [5.993, 5.993, 31.742], [3.995, 5.993, 33.155]]}, "superlattice_after_relaxing": {"cell_A": [[7.99, 0.0, 0.0], [0.0, 7.99, 0.0], [0.0, 0.0, 33.861]], "symbols": ["Ge", "Si", "Ge", "Si", "Ge", "Si", "Ge", "Ge", "Ge", "Ge", "Sn", "Ge", "Si", "Ge", "Ge", "Ge", "Ge", "Ge", "Ge", "Ge", "Ge", "Si", "Ge", "Ge", "Ge", "Ge", "Ge", "Ge", "Ge", "Ge", "Ge", "Ge", "Ge", "Si", "Ge", "Si", "Ge", "Ge", "Sn", "Ge", "Ge", "Ge", "Ge", "Ge", "Ge", "Ge", "Ge", "Ge", "Ge", "Ge", "Ge", "Ge", "Ge", "Ge", "Ge", "Ge", "Ge", "Ge", "Ge", "Ge", "Ge", "Ge", "Ge", "Ge", "Ge", "Ge", "Ge", "Ge", "Ge", "Ge", "Ge", "Ge", "Ge", "Ge", "Ge", "Ge", "Ge", "Ge", "Ge", "Ge", "Ge", "Ge", "Ge", "Ge", "Ge", "Ge", "Ge", "Ge", "Ge", "Ge", "Ge", "Ge", "Ge", "Ge", "Ge", "Ge"], "positions_A": [[0.008, 0.026, 0.701], [1.984, 0.103, 2.051], [1.961, 1.97, 3.539], [0.002, 2.01, 4.967], [7.977, 0.039, 6.388], [1.993, 0.004, 7.743], [1.993, 1.973, 9.121], [7.977, 1.984, 10.528], [7.97, 3.976, 0.685], [1.992, 3.898, 2.054], [1.992, 6.02, 3.51], [7.914, 5.975, 5.041], [7.979, 3.955, 6.335], [1.966, 3.99, 7.716], [1.988, 6.016, 9.116], [0.005, 6.008, 10.552], [3.987, 0.032, 0.727], [6.007, 0.011, 2.139], [6.027, 1.996, 3.573], [3.99, 1.984, 4.939], [4.009, 0.017, 6.411], [5.998, 0.016, 7.761], [5.998, 1.966, 9.125], [4.008, 1.99, 10.518], [4.015, 3.969, 0.698], [5.998, 3.988, 2.142], [6.002, 5.997, 3.55], [4.075, 6.009, 5.014], [4.007, 3.981, 6.354], [6.025, 3.973, 7.738], [6.002, 6.019, 9.124], [3.99, 6.002, 10.542], [0.012, 0.018, 11.97], [1.996, 0.093, 13.307], [1.969, 1.971, 14.781], [0.001, 1.991, 16.192], [7.975, 3.98, 11.926], [1.994, 3.903, 13.298], [2.0, 6.014, 14.77], [7.909, 5.991, 16.28], [3.983, 0.023, 11.964], [5.995, 0.005, 13.388], [6.019, 1.999, 14.811], [3.991, 1.993, 16.194], [4.011, 3.975, 11.93], [5.996, 3.99, 13.377], [5.993, 5.99, 14.799], [4.079, 5.993, 16.283], [7.971, 8.035, 17.619], [1.991, 7.996, 19.027], [1.997, 1.996, 20.451], [8.0, 1.998, 21.879], [7.993, 7.986, 23.279], [1.998, 7.987, 24.69], [1.998, 1.999, 26.099], [7.99, 2.0, 27.513], [7.993, 7.986, 28.919], [1.999, 7.99, 30.335], [1.999, 2.0, 31.743], [7.967, 1.997, 33.121], [7.977, 3.943, 17.615], [1.992, 3.986, 19.028], [1.99, 5.992, 20.436], [7.99, 5.991, 21.86], [7.994, 3.999, 23.279], [1.998, 3.999, 24.69], [1.997, 5.992, 26.099], [7.992, 5.993, 27.507], [7.991, 4.002, 28.924], [2.0, 4.0, 30.336], [2.001, 5.995, 31.755], [7.994, 6.0, 33.167], [4.015, 8.01, 17.648], [6.0, 8.021, 19.065], [5.994, 1.998, 20.495], [3.986, 1.997, 21.877], [3.992, 7.984, 23.275], [5.992, 7.989, 24.686], [5.992, 1.998, 26.097], [3.995, 2.0, 27.511], [3.991, 7.987, 28.916], [5.991, 7.98, 30.318], [5.991, 1.992, 31.704], [4.018, 1.993, 33.129], [4.008, 3.971, 17.641], [5.998, 3.961, 19.055], [6.0, 5.989, 20.436], [3.995, 5.991, 21.848], [3.991, 4.0, 23.275], [5.992, 3.997, 24.685], [5.992, 5.993, 26.098], [3.993, 5.993, 27.506], [3.994, 4.001, 28.92], [5.99, 4.009, 30.332], [5.988, 6.002, 31.761], [3.99, 6.002, 33.186]]}, "run_times": ["r²SCAN+rVV10 relaxation of a strained layer in VASP, 2 runs (4 to 32 atoms): 76 to 1,735 s each on 16 vCPUs (AMD EPYC, Intel Xeon).", "r²SCAN and HSE06 levels of a strained layer in VASP, 2 runs (4 to 32 atoms): 237 to 3,973 s each on 16 vCPUs (AMD EPYC, Intel Xeon).", "r²SCAN levels of a strained layer, without and with spin–orbit coupling, in VASP, 2 runs (4 to 32 atoms): 44 to 1,074 s each on 16 vCPUs (AMD EPYC).", "r²SCAN relaxation of the superlattice in VASP (96 atoms): 1,573 s on 60 vCPUs (Intel Xeon)."]}